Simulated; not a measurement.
{"formula": "C11H11N3O3", "space_group": "P2_1", "property": "band gap under pressure", "method": {"name": "r²SCAN+rVV10, from cells of slightly less and more volume with the shape and atoms relaxed, at 0 K", "program": "dft", "known_error": "In our tests of r²SCAN on nine mostly stiff crystals without moments, the gap's dE/d ln V was on average 1.0 eV from the measured one and its dE/dP 7 meV per GPa, though a soft crystal's error per GPa can be many times that."}, "caution": "Some of these results are doubtful; see the notes after them.", "values": {"gap_slope_with_pressure_meV_per_GPa": null, "gap_slope_with_log_volume_eV": null, "least_direct_gap_slope_with_log_volume_eV": null, "hydrostatic_bulk_modulus_GPa": null}, "structure": {"cell": {"a": 11.209, "b": 3.712, "c": 13.141, "beta": 112.87}, "sites": [["C", "2a", 0.0858, 0, 0.3661], ["C", "2a", 0.1297, 0.8406, 0.4686], ["C", "2a", 0.1544, 0.7286, 0.9915], ["C", "2a", 0.1739, 0.1074, 0.3188], ["C", "2a", 0.1756, 0.9818, 0.8382], ["C", "2a", 0.2624, 0.7929, 0.5277], ["C", "2a", 0.2861, 0.7802, 0.0578], ["C", "2a", 0.3059, 0.0502, 0.8982], ["C", "2a", 0.3077, 0.0562, 0.3801], ["C", "2a", 0.3515, 0.9055, 0.4838], ["C", "2a", 0.3613, 0.9538, 0.0082], ["H", "2a", -0.0169, 0.0435, 0.3215], ["H", "2a", 0.0284, 0.2802, 0.1758], ["H", "2a", 0.0627, 0.7544, 0.5048], ["H", "2a", 0.0902, 0.6023, 0.0251], ["H", "2a", 0.1287, 0.0525, 0.7519], ["H", "2a", 0.2777, 0.5473, 0.1957], ["H", "2a", 0.3612, 0.1815, 0.8572], ["H", "2a", 0.3752, 0.1365, 0.3435], ["H", "2a", 0.4266, 0.7376, 0.2138], ["H", "2a", 0.4538, 0.8695, 0.5314], ["H", "2a", 0.4623, 1.0123, 0.0573], ["O", "2a", 0.1364, 0.2562, 0.2206], ["O", "2a", 0.2268, 0.486, 0.6648], ["O", "2a", 0.4255, 0.5989, 0.6874], ["N", "2a", 0.1027, 0.827, 0.8857], ["N", "2a", 0.307, 0.6175, 0.6324], ["N", "2a", 0.3372, 0.6585, 0.163]], "relaxed_in": "r²SCAN+rVV10", "starting_structure": "a measured one from the Crystallography Open Database"}, "ground_state": {"method": "r²SCAN+rVV10", "program": "dft", "energy_above_hull_meV_per_atom": 308, "band_gap_eV": 1.81, "magnetic_order": "none"}, "notes_on_the_results": {"notes": ["Under pressure the cell's shape doesn't follow smoothly, so the numbers that follow may be far off, and don't count as results. With 2% less and more volume (steps of 0.02 in ln V), and the shape and atoms relaxed, the pressure changes by −0.04 and −0.40 GPa, which is a bulk modulus of 9.1 GPa. Each 1% of volume changes a by −0.18%, b by 0.41% and c by 0.71%, and the angles too. The r²SCAN+rVV10 gap changes by +389 meV when squeezed and by −18 meV when stretched. Those make no single slope. The squeezed side alone gives a dE/d ln V of −19.43 eV and the stretched side −0.90, and neither counts as a result. The least direct gap changes by +390 meV when squeezed and by −19 meV when stretched. Those make no single slope. The squeezed side alone gives a dE/d ln V of −19.52 eV and the stretched side −0.96, and neither counts as a result.", "Its elastic constants didn't settle whether the structure is mechanically stable, and these results are for it with its symmetry kept.", "The remaining notes are on the crystal's structure and ground state.", "In our tests on crystals of molecules, so narrow a gap in r²SCAN+rVV10 was typically 25 to 40% narrower than HSE06's, which may itself be too narrow."]}, "run_times": {"this_property": ["r²SCAN+rVV10 relaxation in a fixed cell, 9 runs (56 atoms, 84 k-points): from 38 s (1 step) to 3.8 min (18 steps) on 16 vCPUs, summing to 19 min.", "r²SCAN+rVV10 single point with band energies, 3 runs (56 atoms, 18 k-points, bands at 36 k-points): 31 to 49 s each on 16 vCPUs (Intel Xeon), summing to 1.9 min.", "Together these used 5.5 vCPU-hours."]}}